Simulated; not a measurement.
{"step": "NH2* → NH* + H*", "face": "ZrSi₂(021)", "about": "Part of a network of reactions for the thermal atomic layer deposition of ZrSi2 on itself. The slab was cut from the crystal at rev-vdW-DF2's lattice (a = 3.698, b = 14.789, c = 3.674 Å), and is 8.9 Å thick, with its lowest 56% of atoms held and Si outermost. In rev-vdW-DF2 it had the lowest surface energy, by only 2.8%, of 36 endings of 9 low-index faces that aren't polar, each in its smallest cell, at chemical potentials midway between those of the film's equilibria with its two neighbouring solids. In rev-vdW-DF2's tests of this slab with Cl, CO and an adatom, a finer k-mesh than the energies' moved an energy of adsorption by up to 0.02 eV (1.3%), a wider cell (where the site was the same) by 0.03 eV (2.3%), and more held layers by 0.10 eV (7.1%), where the percentages are of those energies' mean size. By rev-vdW-DF2's static energies this ending would take up more Si even at the film's Si-poor limit, so a lone fragment here binds to a face that would probably be partly covered.", "method": "Plane-wave PAW DFT in our DFT code. rev-vdW-DF2 made the structures and vibrations, from starts that learned potentials proposed, and r²SCAN+rVV10, optB88-vdW and RPBE are single points on those structures. optB88-vdW is close kin to rev-vdW-DF2, so their agreement shows little, and RPBE has no dispersion, so it binds large fragments too weakly. A star marks what is adsorbed. Each fragment is alone in its cell on a clean face, where a film that grows is crowded and rough. Energies are electronic, with no zero-point energy unless they say so. The slab is Zr18Si36, with its lowest 30 atoms held, in a cell of 0.92 nm² by 25 Å, with a dipole correction. Its k-mesh is 2×2 shifted for structures and 3×3 for energies, which are extrapolated from a Gaussian smearing of 0.2 eV. Each energy had a search for lower electronic states. rev-vdW-DF2's also tested for a magnet, and the other methods have spin only where it found one. Wavenumbers are with the slab held still, so by the reduced mass the stretch of a bond to one of its atoms is too low, by up to about half where that atom is much the lighter. Reactants and products are each at their lowest found, and apart, from runs that aren't among those timed here. Atoms count as bonded within 1.22 times the sum of their covalent radii plus 0.1 Å, and hollows of different stacking aren't told apart.", "search": "The learned potential PET-MAD began 18 scans and 40 guesses with the bonds half made, and refined the lowest, which it also tried at 24 other places. Another learned potential climbed from 32 copies of the lowest tops. DFT tried 2 of the lowest paths, and a lower one may exist. Moves between sites and conformers are taken to be faster than the step. One calculator jumped between all these structures, which is the likely cause of any warning on its trajectory's energy.", "known_errors": ["Against 15 barriers of small molecules on Ru, Rh, Ir and NiAl, derived from measurements (three are those of functionals that match molecular beams, one of them RPBE), the mean absolute error was 0.41 eV (46% of the mean size) in rev-vdW-DF2, 0.50 (55%) in r²SCAN+rVV10, 0.35 (39%) in optB88-vdW and 0.16 (18%) in RPBE. On average rev-vdW-DF2 put the 7 from the gas 0.56 eV (77%) too low, the 5 splittings on the surface 0.29 eV (31%) too low and the 3 recombinations 0.28 eV (22%) too high. In rev-vdW-DF2, 29 differences between them of over 0.2 eV (0.87 on average) were 58% off, and 86% had the right sign. So rev-vdW-DF2 missed our pass mark (0.2 eV and 25%, with differences under 50% off and 85% right in sign). RPBE met it. Trends between faces are barely tested. No measured case had a halogen, a precursor or a large ligand, or was on Mo or a silicide.", "A random 162 steps were searched again on PET-MAD alone, about three times as hard and from another seed. In rev-vdW-DF2 its top was over 0.1 eV lower (about 14% of a typical barrier) in 24, and that much higher in 11. Only 10 of the lower ones were converged saddles that lead to the products, and those were at most 0.5 eV lower.", "As a test of the program alone, VASP made r²SCAN+rVV10 single points on the same structures for 1099 steps of smaller fragments without spin. Its barriers differed from our DFT code's by a mean 0.004 eV (0.6% of their mean size), and by at most 0.03."], "outcome": "The top is a saddle that was converged on DFT's forces, with a negative curvature along its mode. DFT relaxations from its two sides gave the structures before and after it. Those could stop at 0.05 eV/Å, so either may be a shelf and no true minimum.", "top_above_the_reactants_eV": {"rev-vdW-DF2": 1.25, "r²SCAN+rVV10": 1.42, "optB88-vdW": 1.28, "RPBE": 1.39, "range": "0.17 eV, 13% of their mean size (0.17 eV without RPBE)"}, "reaction_energy_eV": {"rev-vdW-DF2": -0.09, "r²SCAN+rVV10": -0.03, "optB88-vdW": -0.13, "RPBE": 0.07, "range": "0.20 eV, of values near zero (0.10 eV without RPBE)", "signs": "differ, but only by RPBE's"}, "rates": {"about": "By transition-state theory, at kT/h over the highest in free energy of the top and the two sides, with no tunnelling, diffusion or count of equivalent paths. Where two fragments meet, a constant is per site, and is to be multiplied by both coverages. The adsorbate's atoms vibrate harmonically on a rigid slab, with imaginary modes and those under 50 cm⁻¹ raised to that, which understates the entropy of what is loosely bound.", "°C": [200, 300, 400], "forward": {"rev-vdW-DF2_zero_point_change_to_the_top_eV": -0.18, "rev-vdW-DF2_prefactor_over_the_top_at_300_°C_per_s": "5.6e+12", "log10_rate_constant_per_s": {"rev-vdW-DF2": [1.3, 3.3, 4.8], "r²SCAN+rVV10": [-0.5, 1.9, 3.5], "optB88-vdW": [1.0, 3.1, 4.5], "RPBE": [-0.3, 2.1, 3.7], "range": [1.8, 1.4, 1.3], "range_without_RPBE": [1.8, 1.4, 1.3]}}, "backward": {"rev-vdW-DF2_zero_point_change_to_the_top_eV": -0.04, "rev-vdW-DF2_prefactor_over_the_top_at_300_°C_per_s": "9.2e+12", "log10_rate_constant_per_s": {"rev-vdW-DF2": [-1.0, 1.5, 3.2], "r²SCAN+rVV10": [-2.1, 0.6, 2.5], "optB88-vdW": [-1.7, 0.9, 2.7], "RPBE": [-0.8, 1.6, 3.4], "range": [1.3, 1.0, 0.9], "range_without_RPBE": [1.1, 0.9, 0.7]}}}, "in_rev-vdW-DF2": {"apart": {"NH2*": "N to 1 Si and 1 Zr", "H*": "H to 1 Si and 1 Zr", "NH*": "N to 1 Si and 2 Zr"}, "along_the_path": {"before": {"eV_against_the_top_on_the_structures_mesh": -0.47, "parting_N1–H2_Å": 1.03, "bonded": "N to 1 Si and 1 Zr"}, "top": {"eV_against_the_top_on_the_structures_mesh": 0.0, "parting_N1–H2_Å": 1.38, "bonded": "N to 1 Si and 2 Zr; H to 1 Zr"}, "after": {"eV_against_the_top_on_the_structures_mesh": -1.3, "parting_N1–H2_Å": 2.74, "bonded": "N to 1 Si and 2 Zr; H to 1 Si and 1 Zr"}}, "at_the_top": {"bonds_to_the_slab_Å": {"N1–Si(s)": [1.84], "N1–Zr(s)": [2.37, 2.42], "H2–Zr(s)": [2.04]}, "own_bonds_Å": {"N1–H3": 1.03}, "bader_charge_e": -1.1, "bader_charges_e": {"N1": -1.55, "H2": 0.06, "H3": 0.39}, "work_function_eV": {"clean": 4.95, "with_it": 4.52}, "d_band_centre_of_the_bonded_atoms_when_clean_eV": 1.31, "largest_move_of_a_slab_atom_Å": 0.18, "wavenumbers_cm-1": "1315i 313 359 532 592 767 996 1505 3372", "structure_Å": "N1 0.00 0.00 0.48; H2 0.49 -1.28 0.35; H3 0.21 0.03 1.48; Zr(s) 1.18 1.39 -1.04; Zr(s) -0.87 -1.59 -1.13; Si(s) -1.51 0.96 0.06"}}, "run_times": ["a search for a fragment's poses with the learned potential PET-MAD (57 atoms): 59 s on 16 vCPUs (AMD EPYC).", "a search for a step's saddles with the learned potential PET-MAD (57 atoms): 486 s on 16 vCPUs (Intel Xeon).", "rev-vdW-DF2 search for a saddle and its ends in our DFT code, with the learned potential PET-MAD choosing the steps (57 atoms): 267 s on 16 vCPUs (AMD EPYC).", "rev-vdW-DF2 relaxation of a slab in our DFT code (54 atoms): 18 s on 16 vCPUs (AMD EPYC).", "rev-vdW-DF2 single point on a slab in our DFT code, with a search for lower electronic states, 3 runs (54 to 57 atoms): 11 to 944 s each on 16 vCPUs (AMD EPYC, Intel Xeon).", "r²SCAN+rVV10 single point on a slab in our DFT code, with a search for lower electronic states, 2 runs (54 to 57 atoms): 72 to 105 s each on 16 vCPUs (AMD EPYC, Intel Xeon).", "optB88-vdW single point on a slab in our DFT code, with a search for lower electronic states, 2 runs (54 to 57 atoms): 39 to 50 s each on 16 vCPUs (Intel Xeon).", "RPBE single point on a slab in our DFT code, with a search for lower electronic states, 2 runs (54 to 57 atoms): 16 s each on 16 vCPUs (AMD EPYC).", "searches for saddles and their ends with a learned potential, and not DFT (57 atoms): 8 s on one shared H100.", "rev-vdW-DF2 force constants of an adsorbate by finite differences in our DFT code (57 atoms): 189 s on 16 vCPUs (Intel Xeon)."]}